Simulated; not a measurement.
{"formula": "MgTa2O6", "space_group": "P4_2/mnm", "property": "relaxed structure and ground state", "method": {"name": "r²SCAN+rVV10", "program": "dft", "spin_orbit_shift_from": {"band gap": "r²SCAN+rVV10+SOC", "formation energy": "r²SCAN+rVV10+SOC"}, "in_general": "The crystal is relaxed with density functional theory in a plane-wave PAW code, using r²SCAN+rVV10, with spin. That is r²SCAN, a meta-GGA functional, with the nonlocal rVV10 term for dispersion forces. DFT starts from a learned potential's guess (PET-MAD or PET-OMat) where that lies near the starting structure, and from the starting structure too where the guess goes far. A few collinear magnetic orders are tried wherever a moment survives, and the relaxation keeps the starting symmetry unless such an order lowers it. All this is at 0 K, for perfectly ordered crystals, without zero-point energy, spin–orbit coupling or a Hubbard U."}, "structure": {"cell": {"a": 4.71, "c": 9.177}, "sites": [["Mg", "2a", 0, 0, 0], ["Ta", "4e", 0, 0, 0.3323], ["O", "4f", 0.3099, 0.3099, 0], ["O", "8j", 0.2979, 0.2979, 0.3248]], "relaxed_in": "r²SCAN+rVV10", "starting_structure": "a measured one from the Crystallography Open Database", "before_relaxation": {"space_group": "P4_2/mnm", "cell": {"a": 4.719, "c": 9.2}, "sites": [["Mg", "2a", 0, 0, 0], ["Ta", "4e", 0, 0, 0.3319], ["O", "4f", 0.308, 0.308, 0], ["O", "8j", 0.297, 0.297, 0.323]]}}, "values": {"volume_Å3_per_atom": 11.31, "density_g_per_cm3": 7.87, "formation_energy_eV_per_atom": -3.178, "cohesive_energy_eV_per_atom": 7.13, "band_gap_eV": 3.41, "least_direct_gap_eV": 3.46, "formation_energy_with_spin_orbit_eV_per_atom": -3.175, "band_gap_with_spin_orbit_eV": 3.41, "magnetic_order": "none"}, "measured": ["Measured at an unlisted temperature: a = 4.719 Å and c = 9.200 Å (Journal of Solid State Chemistry 142, 263, 1999; COD 2002433). The relaxed volume is 0.6% smaller. In the measured cell, the relaxed fractional coordinates put every atom within 0.02 Å of its measured place."], "notes_on_the_results": {"notes": ["Relaxed MgTa₂O₆: space group P4_2/mnm, 18 atoms in the primitive cell, 11.31 Å³ per atom, 7.87 g/cm³", "Neighbours: Mg has 6 O (2 at 2.06 and 4 at 2.10 Å) [MgO₆ octahedron, angles 80 to 100°]. Ta has 6 O (2 at 1.97 and 4 at 1.99 Å) [TaO₆ octahedron, angles 79 to 98°]. O1 has 2 Ta at 1.99 Å and 1 Mg at 2.06 Å. O2 has 2 Ta at 1.97 and 1.99 Å and 1 Mg at 2.10 Å. The shortest Mg–Ta distance is 3.05 Å and Ta–Ta 3.08 Å.", "Formation energy: −3.178 eV per atom, from hcp Mg (space group P6_3/mmc), bcc Ta (space group Im-3m) and O₂ molecules.", "Magnetism: no moments survive from a start with parallel spins.", "Band gap (r²SCAN+rVV10): 3.41 eV, indirect, from Γ to a point near k = (0.22, 0, 0). At their nearest, the two edges' k-points lie 0.30 Å⁻¹ apart. The least direct gap is 3.46 eV, at Γ. Here k is in the reciprocal axes of the conventional cell.", "Band gap in r²SCAN+rVV10, with spin–orbit coupling: 3.41 eV, against 3.41 eV without it. With it the least direct gap is 3.46 eV.", "In r²SCAN+rVV10 the coupling raises the formation energy by 0.003 eV per atom, to −3.175."]}, "run_times": {"this_calculation": ["r²SCAN+rVV10 single point, 3 runs (18 atoms): from 6 s (36 k-points) to 12 s (75 k-points, spin-polarised) on 4 vCPUs, summing to 27 s.", "r²SCAN+rVV10 relaxation (18 atoms, 75 k-points, 5 steps): 7 s on 16 vCPUs (AMD EPYC).", "r²SCAN+rVV10 single point with band energies (18 atoms, 75 k-points, bands at 59 k-points): 8 s on 16 vCPUs (Intel Xeon).", "r²SCAN+rVV10 single point with band energies (18 atoms, 75 k-points, bands at 16 k-points): 7 s on 4 vCPUs (AMD EPYC).", "r²SCAN+rVV10+SOC single point with band energies (18 atoms, 36 k-points, bands at 12 k-points): 10 s on 16 vCPUs (Intel Xeon).", "Together these used 8.9 vCPU-minutes."]}}